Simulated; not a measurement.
{"material": "amorphous SiO₂/largely crystalline HfO₂ with an oxide layer of 75% Ta and 25% Y", "family": "dipole layers between amorphous silica and largely crystalline hafnia", "design": {"dopant": "Ta", "codopant": "Y", "share": 25}, "added_cations_1e14_per_cm2": {"Ta": 5.44, "Y": 1.81}, "method": "Learned potentials made this structure. NEP89 quenched the two films, and PET-MAD relaxed them, and then, with every mass set to 25 u, melted the middle of the stack at 5000 K, held it at 3200 K for 4.5 ps, cooled it to 1400 K in 9 ps and then to 100 K, and relaxed it. r²SCAN at 500 eV (PAW, Γ point, dipole correction) then relaxed it for up to 12 steps, towards 0.12 eV/Å. Atoms tagged 0 stayed where the potentials put them, and those tagged 2 moved as one body. The undoped stacks' and crystalline oxides' values were calculated beforehand in the DFT code, with the same PAW files. A threshold shift is the vacuum step of a blank, which is the same stack with a layer of HfO₂, less this stack's.", "check_against_measurements": "This method missed its check: for six elements, differences between mean shifts were 0.32 V off, where 0.25 was allowed and predicting no change gives 0.44. That supports a large change's direction, and not its size. The other quantities are unchecked. Measured with Y alone, in other stacks: −0.14 V for 0.1 nm of its oxide, and −0.22 V for 0.7 nm (Zheng et al., IEEE Transactions on Electron Devices, 2022).", "limits": "There is no silicon channel, gate metal or fixed charge, and the layer was put at the interface by hand. The potentials have no explicit long-range electrostatics. PET-MAD's energies favour large dipoles more than r²SCAN's do, so it probably exaggerates differences between layers. The slab's free faces can set its gap. The melt's height is fixed by an assumed volume for each oxide, which the added thickness mostly repeats.", "note": "This is one small glass. Its step scatters from glass to glass by 0.6 to 1.2 V, depending on the layer, so only the mean of many is a prediction. A state's shares are as the DFT code divides it among the atoms, and another division would give other shares.", "zero_of_the_shifts": "The blank only adds HfO₂ to HfO₂, which should shift nothing, yet its vacuum step lies 0.26 ± 0.05 V from that of the stack with no layer, for an unknown cause. So the zero of these shifts is unsure by about that much, and those from the blank were mostly more negative than the measured ones. This layer's mean shift is negative from the blank and positive from the stack with no layer, so the calculation doesn't show which way it moves a threshold.", "threshold_shift_of_all_cells_V": {"mean": -0.207, "standard_error": 0.069, "cells": 126, "mean_from_the_stack_with_no_layer": 0.056}, "r2SCAN": {"vacuum_step_hafnia_less_silica_eV": -1.993, "slab_gap_eV": 3.863, "highest_filled_state_shares": {"O": 0.95, "Si": 0.04, "Hf": 0.0, "Ta": 0.01, "Y": 0.01}, "lowest_empty_state_shares": {"O": 0.35, "Si": 0.01, "Hf": 0.09, "Ta": 0.53, "Y": 0.01}, "threshold_shift_V": 0.627, "largest_force_left_eV_per_angstrom": 0.926, "dopants": {"Ta": {"effective_coordination_number": 4.9, "oxygen_bond_angstrom": 1.927, "share_of_its_oxygens_on_Si": 0.21, "share_of_its_oxygens_on_Hf": 0.42}, "Y": {"effective_coordination_number": 5.02, "oxygen_bond_angstrom": 2.231, "share_of_its_oxygens_on_Si": 0.3, "share_of_its_oxygens_on_Hf": 0.5}}, "Si_O_Si_bridges": 44, "oxygens_on_one_Si": 8, "O_O_bonds": 0}, "structure_from_the_learned_potentials": {"cell_angstrom": [10.5, 10.5, 30.0], "elements": "O O O O O Si Si O Si Si Si Si O O O O O O Si O O O Si O Si Si O Si Si O O O O O O Si O O O O Si O O O O Si Si Si O O O Si Si Si O O O O O O O Si O O O Si O O Si Si O O Hf O O O Hf Hf O O O O Hf O O Hf O O Hf O Hf O O O Hf O O O O O Hf Hf O O O O O O O Hf O O O O O O O Hf Hf Hf Hf O O O O O Hf O O Hf Hf O O Hf Hf O O Hf Hf O Hf Hf O O Ta O Ta O O Ta Ta O O O O O O O O Y O O Ta O Y O O O Ta O", "tags": "00011101110100101100001110110011101000110001010010101100001001111000111112211211212111211122221112222112222221121112112221112222221211211211122111111111111111111111111111", "positions_angstrom": [[0.65, 7.372, 8.819], [7.923, 1.244, 9.048], [8.606, 9.774, 6.035], [2.038, 2.819, 13.132], [4.731, 9.306, 12.054], [7.985, 6.481, 10.182], [7.054, 9.508, 6.478], [6.602, 6.138, 11.008], [8.106, 2.822, 9.382], [5.977, 4.622, 11.016], [3.577, 5.791, 7.41], [9.939, 2.158, 15.602], [9.646, 9.429, 8.343], [1.666, 3.479, 5.483], [8.953, 7.798, 10.334], [0.365, 2.667, 7.581], [10.399, 4.194, 12.525], [3.674, 7.01, 11.034], [6.63, 6.561, 7.213], [2.725, 1.775, 7.105], [2.504, 6.864, 6.811], [7.392, 6.573, 8.658], [1.051, 1.496, 13.317], [0.719, 1.035, 11.778], [6.435, 2.669, 12.95], [6.426, 0.661, 8.786], [5.491, 0.343, 10.022], [9.136, 3.852, 11.609], [10.016, 9.482, 6.775], [9.395, 3.806, 5.71], [9.406, 2.874, 10.336], [8.878, 5.265, 10.794], [5.525, 1.426, 12.279], [0.58, 0.2, 6.592], [6.257, 2.51, 14.514], [1.262, 1.297, 7.594], [8.175, 3.65, 8.023], [7.003, 2.709, 5.784], [6.828, 3.503, 10.167], [4.546, 4.597, 10.345], [0.353, 3.848, 6.435], [1.536, 0.612, 9.023], [5.041, 6.431, 7.502], [3.091, 0.445, 11.091], [3.737, 4.37, 6.664], [4.077, 7.858, 12.383], [5.783, 1.675, 6.093], [3.136, 2.977, 6.099], [7.833, 5.5, 16.367], [4.432, 2.27, 5.366], [10.108, 1.989, 14.014], [7.929, 3.869, 6.437], [3.262, 5.552, 10.412], [1.532, 0.232, 10.619], [6.676, 9.743, 8.051], [6.801, 7.912, 6.308], [5.627, 1.62, 7.728], [6.175, 0.134, 5.652], [5.144, 7.124, 13.342], [0.434, 5.36, 7.051], [0.163, 8.031, 6.358], [10.227, 8.494, 9.557], [0.731, 9.287, 10.57], [7.991, 3.065, 12.505], [2.698, 7.916, 13.287], [0.928, 6.899, 7.264], [2.892, 5.455, 8.842], [7.207, 5.324, 6.326], [4.691, 0.299, 11.415], [1.502, 4.298, 12.701], [2.111, 4.878, 11.317], [7.674, 7.326, 14.591], [10.412, 2.7, 19.386], [1.536, 0.132, 22.621], [10.28, 8.237, 24.631], [6.81, 6.388, 20.991], [6.718, 7.313, 18.859], [3.283, 1.548, 23.104], [1.56, 6.982, 19.076], [10.317, 1.379, 20.975], [6.785, 0.178, 24.576], [10.354, 4.083, 20.836], [10.281, 6.797, 23.107], [8.677, 2.86, 16.322], [0.933, 4.426, 18.626], [8.602, 5.292, 20.403], [5.032, 7.911, 22.817], [4.759, 0.797, 18.674], [1.522, 0.091, 20.363], [3.343, 1.344, 20.905], [5.033, 9.384, 24.206], [8.544, 5.383, 22.622], [3.283, 0.179, 24.577], [8.53, 7.909, 22.82], [3.752, 2.566, 19.074], [3.097, 9.344, 20.509], [8.696, 3.696, 18.977], [6.779, 8.237, 24.634], [5.032, 2.662, 22.814], [6.784, 5.427, 24.576], [5.033, 4.134, 24.205], [1.522, 5.413, 20.494], [6.834, 5.175, 18.938], [10.286, 5.428, 24.581], [3.283, 5.429, 24.579], [3.284, 8.239, 24.632], [8.544, 0.131, 22.622], [1.535, 5.381, 22.622], [10.285, 0.177, 24.579], [10.293, 8.03, 19.266], [8.775, 6.671, 18.936], [8.533, 2.66, 22.819], [3.287, 6.572, 20.994], [10.318, 9.318, 20.812], [4.743, 6.424, 18.86], [1.532, 7.91, 22.821], [5.346, 3.297, 19.999], [3.418, 7.879, 19.172], [3.281, 6.799, 23.106], [6.78, 6.798, 23.107], [1.533, 9.384, 24.207], [6.429, 7.818, 17.011], [6.809, 0.825, 20.92], [0.802, 2.907, 16.154], [5.038, 0.135, 22.621], [10.285, 2.987, 24.628], [8.533, 9.383, 24.206], [6.781, 2.988, 24.63], [1.536, 2.66, 22.817], [1.535, 4.133, 24.206], [8.654, 0.083, 20.546], [3.285, 2.988, 24.631], [9.068, 1.102, 18.813], [4.988, 5.155, 20.45], [6.782, 1.55, 23.106], [10.238, 6.623, 20.935], [8.227, 9.139, 19.16], [8.536, 4.133, 24.206], [4.97, 10.486, 20.501], [5.484, 8.717, 19.725], [8.64, 10.222, 17.379], [10.284, 1.546, 23.105], [5.034, 5.384, 22.62], [5.907, 3.177, 17.233], [5.848, 7.214, 15.133], [3.053, 4.169, 20.205], [9.137, 6.859, 15.753], [6.852, 0.132, 16.828], [0.895, 9.644, 18.576], [7.51, 4.01, 17.434], [1.523, 4.564, 16.847], [5.176, 5.566, 15.551], [10.406, 5.556, 16.359], [2.491, 6.057, 16.221], [4.956, 8.968, 15.29], [10.348, 7.156, 14.306], [9.399, 8.321, 16.918], [1.884, 5.23, 13.947], [1.605, 8.497, 15.863], [1.775, 0.005, 16.428], [1.705, 0.469, 14.326], [5.701, 4.077, 12.521], [1.727, 7.112, 14.689], [3.158, 3.57, 17.311], [4.635, 3.41, 15.508], [3.603, 9.157, 17.614], [1.667, 1.687, 18.976], [3.93, 1.024, 16.099], [4.981, 10.18, 16.75], [10.034, 0.637, 16.249]]}, "structure_after_r2SCAN": {"cell_angstrom": [10.5, 10.5, 30.0], "elements": "O O O O O Si Si O Si Si Si Si O O O O O O Si O O O Si O Si Si O Si Si O O O O O O Si O O O O Si O O O O Si Si Si O O O Si Si Si O O O O O O O Si O O O Si O O Si Si O O Hf O O O Hf Hf O O O O Hf O O Hf O O Hf O Hf O O O Hf O O O O O Hf Hf O O O O O O O Hf O O O O O O O Hf Hf Hf Hf O O O O O Hf O O Hf Hf O O Hf Hf O O Hf Hf O Hf Hf O O Ta O Ta O O Ta Ta O O O O O O O O Y O O Ta O Y O O O Ta O", "tags": "00011101110100101100001110110011101000110001010010101100001001111000111112211211212111211122221112222112222221121112112221112222221211211211122111111111111111111111111111", "positions_angstrom": [[0.65, 7.372, 8.819], [7.923, 1.244, 9.048], [8.606, 9.774, 6.035], [2.224, 2.953, 12.812], [4.909, 9.311, 12.059], [8.021, 6.468, 10.156], [7.054, 9.508, 6.478], [6.69, 6.077, 11.046], [8.125, 2.816, 9.367], [6.019, 4.586, 11.059], [3.577, 5.791, 7.41], [10.236, 2.28, 15.475], [9.646, 9.429, 8.343], [1.666, 3.479, 5.483], [8.956, 7.801, 10.333], [0.365, 2.667, 7.581], [10.478, 4.278, 12.406], [3.907, 7.129, 10.838], [6.63, 6.561, 7.213], [2.725, 1.775, 7.105], [2.504, 6.864, 6.811], [7.392, 6.573, 8.658], [1.302, 1.615, 13.151], [0.79, 1.062, 11.706], [6.627, 2.563, 12.868], [6.426, 0.661, 8.786], [5.466, 0.334, 9.984], [9.24, 3.866, 11.499], [10.016, 9.482, 6.775], [9.395, 3.806, 5.71], [9.474, 2.856, 10.253], [8.956, 5.243, 10.655], [5.632, 1.393, 12.221], [0.58, 0.2, 6.592], [6.558, 2.353, 14.43], [1.262, 1.297, 7.594], [8.175, 3.65, 8.023], [7.003, 2.709, 5.784], [6.838, 3.465, 10.181], [4.556, 4.613, 10.448], [0.353, 3.848, 6.435], [1.536, 0.612, 9.023], [5.041, 6.431, 7.502], [3.135, 0.337, 11.092], [3.737, 4.37, 6.664], [4.235, 7.854, 12.27], [5.783, 1.675, 6.093], [3.136, 2.977, 6.099], [8.636, 5.314, 16.077], [4.432, 2.27, 5.366], [10.415, 2.17, 13.891], [7.929, 3.869, 6.437], [3.344, 5.665, 10.388], [1.574, 0.191, 10.593], [6.676, 9.743, 8.051], [6.801, 7.912, 6.308], [5.627, 1.62, 7.728], [6.175, 0.134, 5.652], [5.29, 7.07, 13.227], [0.434, 5.36, 7.051], [0.163, 8.031, 6.358], [10.23, 8.493, 9.555], [0.745, 9.271, 10.566], [8.137, 3.036, 12.404], [2.826, 7.866, 13.084], [0.928, 6.899, 7.264], [2.892, 5.455, 8.842], [7.207, 5.324, 6.326], [4.741, 0.275, 11.402], [1.556, 4.427, 12.683], [2.196, 5.252, 11.442], [8.043, 7.281, 14.24], [11.048, 2.911, 18.927], [2.187, 0.317, 22.262], [10.932, 8.422, 24.272], [7.464, 6.623, 20.62], [7.376, 7.521, 18.571], [3.935, 1.734, 22.745], [2.2, 7.218, 18.774], [10.992, 1.603, 20.598], [7.436, 0.364, 24.217], [10.982, 4.258, 20.442], [10.933, 6.982, 22.748], [8.841, 2.656, 16.18], [1.496, 4.711, 18.277], [9.247, 5.452, 20.039], [5.683, 8.097, 22.458], [5.341, 0.992, 18.306], [2.182, 0.327, 20.027], [3.987, 1.576, 20.531], [5.684, 9.57, 23.847], [9.195, 5.568, 22.263], [3.934, 0.364, 24.218], [9.181, 8.094, 22.461], [4.44, 2.829, 18.584], [3.77, 9.559, 20.227], [9.229, 3.824, 18.636], [7.43, 8.423, 24.275], [5.684, 2.848, 22.455], [7.435, 5.613, 24.217], [5.684, 4.32, 23.846], [2.141, 5.604, 20.103], [7.41, 5.343, 18.614], [10.937, 5.613, 24.222], [3.934, 5.615, 24.22], [3.935, 8.424, 24.273], [9.195, 0.317, 22.263], [2.186, 5.567, 22.263], [10.936, 0.362, 24.22], [10.915, 8.235, 18.916], [9.403, 6.828, 18.578], [9.184, 2.846, 22.46], [3.94, 6.752, 20.648], [10.957, 9.509, 20.48], [5.41, 6.693, 18.516], [2.183, 8.095, 22.462], [5.965, 3.491, 19.707], [4.044, 8.107, 18.88], [3.932, 6.985, 22.747], [7.432, 6.984, 22.748], [2.184, 9.57, 23.848], [7.478, 7.631, 16.593], [7.455, 1.037, 20.579], [0.889, 3.219, 16.148], [5.689, 0.321, 22.262], [10.936, 3.173, 24.27], [9.184, 9.568, 23.847], [7.432, 3.174, 24.271], [2.187, 2.845, 22.458], [2.186, 4.319, 23.847], [9.32, 0.285, 20.219], [3.936, 3.173, 24.272], [9.699, 1.275, 18.502], [5.611, 5.36, 20.101], [7.433, 1.736, 22.747], [10.862, 6.806, 20.572], [8.809, 9.313, 18.906], [9.187, 4.319, 23.847], [5.607, 10.73, 20.153], [6.122, 8.995, 19.281], [9.136, 10.421, 17.116], [10.935, 1.732, 22.746], [5.685, 5.57, 22.261], [6.151, 3.328, 17.085], [6.29, 7.256, 14.842], [3.706, 4.426, 19.685], [9.398, 7.068, 15.682], [7.321, 0.188, 16.581], [1.571, 9.841, 18.31], [7.894, 4.056, 17.197], [1.961, 4.834, 16.416], [5.932, 5.57, 15.462], [11.084, 6.221, 16.247], [3.107, 6.255, 15.84], [5.57, 9.051, 15.189], [10.528, 7.489, 14.196], [9.97, 8.622, 16.709], [1.794, 5.136, 14.135], [2.11, 8.766, 15.667], [2.254, 0.275, 16.262], [2.092, 0.68, 14.134], [5.806, 3.985, 12.575], [1.903, 7.312, 14.645], [3.529, 3.762, 16.843], [5.037, 3.624, 15.175], [4.132, 9.407, 17.334], [2.318, 1.879, 18.56], [4.329, 1.273, 15.783], [5.441, 10.476, 16.458], [10.563, 0.774, 16.018]]}, "run_times": ["melt and quench of 2 cells with the learned potential PET-MAD, 64 runs (170 atoms): 2,291 to 6,774 s each on 4 vCPUs (AMD EPYC, Intel Xeon).", "r²SCAN relaxation, 128 runs (170 atoms): 118 to 1,296 s each on 16 vCPUs (AMD EPYC, Intel Xeon).", "HSE06 single point, 4 runs (170 atoms): 442 to 1,157 s each on 16 vCPUs (AMD EPYC)."]}